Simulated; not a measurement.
{"formula": "Hf8Co3Pd", "space_group": "C222", "property": "Bader charges", "method": {"name": "r²SCAN, with Bader's analysis of the density", "program": "our DFT code", "known_error": "In our tests on over 100 crystals, our DFT code's and VASP's mean charges of an element differed by 0.01 e in the median, and by about 0.3 e at most, in perchlorates, where our DFT code's match a calculation with all the electrons."}, "notes": ["Sites are numbered by element in the order of the structure's list, and are given only where an element's atoms differ by 0.05 e or more.", "A Bader charge is not an oxidation state: in a salt it's usually smaller, and in an alloy it also counts how the atoms share the space.", "Our own script averages the atoms' charges, and gives any maximum of the density on a bond between two like atoms of a non-metal or metalloid to those atoms.", "Electrons between the atoms, as in an electride, count as an atom's unless the density has a maximum there.", "The values leave out spin–orbit coupling.", "The remaining notes are on the crystal's structure and ground state.", "r²SCAN puts the magnetic metals Cr, Fe and Co too low in energy beside many of their compounds, so one that has been made can seem unstable, most of all where that element is among its competing phases.", "r²SCAN can give a metal moments that are too large, or that the real one lacks, and can choose the wrong order."], "values": {"mean_charges_e": {"Hf": 0.93, "Co": -1.81, "Pd": -2.0}, "charges_of_unlike_sites_e": {"Co1": -1.84, "Co2": -1.92, "Co3": -1.67}, "mean_basin_volumes_Å3": {"Hf": 17.7, "Co": 19.1, "Pd": 22.5}}, "structure": {"cell": {"a": 5.524, "b": 8.954, "c": 8.945}, "sites": [["Hf", "4k", 0.25, 0.25, 0.5816], ["Hf", "4k", 0.25, 0.25, 0.9253], ["Hf", "8l", 0.2451, 0.4225, 0.2406], ["Co", "2a", 0, 0, 0], ["Co", "2b", 0, 0.5, 0], ["Co", "2c", 0.5, 0, 0.5], ["Pd", "2d", 0, 0, 0.5]], "relaxed_in": "r²SCAN", "starting_structure": "a calculated one, made by putting other elements into a structure from the Materials Project or the Crystallography Open Database and relaxing it with the learned potential PET-OMat"}, "ground_state": {"method": "r²SCAN", "program": "our DFT code", "energy_above_hull_meV_per_atom": 81, "magnetic_order": "ferrimagnetic"}, "run_times": {"this_property": ["Our DFT code, r²SCAN single point with Bader charges (12 atoms, 384 k-points, spin-polarised): 1.7 min on 16 vCPUs (AMD EPYC)."]}}